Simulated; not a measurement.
{"formula": "La2YNi9", "space_group": "R-3m", "property": "relaxed structure and formation energy", "method": {"name": "r²SCAN", "program": "dft", "known_error": "On magnetic metals in our tests, it missed measured formation enthalpies by 0.08 eV per atom and volumes by 2% on average. Its competing phases and elements may have used any of our builds. Put on one zero, their energies agreed within 0.13 meV per atom in nine of ten, but about one magnetic run in fifty ended in another state."}, "notes": ["A learned potential took the relaxation's first steps, and DFT finished it. No distortion of lower symmetry was looked for, except any that an order of spins or orbitals brings, so the crystal may be unstable against one.", "The hull is built from a list of measured and predicted phases of these elements, in the same method. Most of those were relaxed by a learned potential and then loosely by DFT, which in a few left the potential's cell as it was.", "In our tests the cohesive energies of 22 transition metals missed by 0.4 eV per atom on average, and a compound carries its elements' errors in proportion.", "The states at the Fermi level are averaged over about 0.1 eV.", "A label such as Ni1 counts that element's sites, in the structure's order.", "The formation energy is relative to double hcp La, hcp Y (ferromagnetic in r²SCAN, unlike the real metal; the moments lower that metal by about 40 meV per Y atom) and ferromagnetic fcc Ni.", "Our list of phases has no other structure of this formula, so none was compared."], "caution": "Some of these results are doubtful; see the notes after them.", "values": {"formation_energy_eV_per_atom": -0.283, "energy_above_hull_meV_per_atom": 10, "cohesive_energy_eV_per_atom": 4.77, "band_gap_eV": 0.0, "states_at_fermi_level_per_eV_per_atom": 0.71, "unenhanced_sommerfeld_coefficient_mJ_per_K2_per_mol_of_atoms": 1.67, "density_g_per_cm3": 8.41, "volume_Å3_per_atom": 14.73, "magnetic_order": "antiferromagnetic", "kind_of_order_is_decided_in_this_method": false, "net_moment_μB_per_formula_unit": 0.0, "dimensions_of_bonding": 3, "is_polar": false, "nearest_neighbours_Å": {"Ni–Ni": 2.41, "Y–Ni": 2.86, "La–Ni": 2.88}, "neighbours": {"La": "12 Ni (6 at 2.88, 3 at 2.95 and 3 at 3.27 Å), 3 La at 3.21 Å and 1 Y at 3.42 Å", "Y": "18 Ni (6 at 2.86 and 12 at 3.15 Å) and 2 La at 3.42 Å", "Ni1": "6 Ni at 2.63 Å and 6 La at 2.95 Å [icosahedron]", "Ni2": "9 Ni (3 at 2.41, 3 at 2.42 and 3 at 2.86 Å) and 3 Y at 2.86 Å", "Ni3": "7 Ni at 2.41 to 2.63 Å, 3 La (2 at 2.88 and 1 at 3.27 Å) and 2 Y at 3.15 Å [icosahedron]"}, "lowest_mixture_of_other_formulas": [{"formula": "Y2Ni7", "space_group": "R-3m", "share_of_atoms": 0.375, "formation_energy_eV_per_atom": -0.335, "structure_is_from": "the Materials Project"}, {"formula": "La7Ni16", "space_group": "I-42m", "share_of_atoms": 0.338, "formation_energy_eV_per_atom": -0.278, "structure_is_from": "the Materials Project"}, {"formula": "La2Ni7", "space_group": "P6_3/mmc", "share_of_atoms": 0.287, "formation_energy_eV_per_atom": -0.257, "structure_is_from": "the Materials Project"}], "energy_above_that_mixture_meV_per_atom": 10}, "structure": {"cell": {"a": 4.956, "c": 24.925}, "sites": [["La", "6c", 0, 0, 0.1373], ["Y", "3a", 0, 0, 0], ["Ni", "3b", 0, 0, 0.5], ["Ni", "6c", 0, 0, 0.3328], ["Ni", "18h", 0.1661, 0.8339, 0.4114]], "relaxed_in": "r²SCAN", "before_relaxation": {"source": "a calculated one from the Open Quantum Materials Database", "space_group": "R-3m", "cell": {"a": 4.975, "c": 24.861}, "sites": [["La", "6c", 0, 0, 0.1383], ["Y", "3a", 0, 0, 0], ["Ni", "3b", 0, 0, 0.5], ["Ni", "6c", 0, 0, 0.3326], ["Ni", "18h", 0.1661, 0.8339, 0.4129]]}}, "notes_on_the_results": {"notes": ["The relaxed crystal is itself among the listed phases, one from OQMD.", "The magnetic order is undecided, since the lowest states are too close to rank with confidence. DFT often gives a metal weak moments that the real one lacks, so this one's may not be real."]}, "run_times": {"relaxation_and_ground_state": ["The learned potential PET-OMat, first guess at the structure, which DFT may not use (12 atoms): 9 s on 4 vCPUs (AMD EPYC).", "r²SCAN single point, 6 runs (12 atoms): from 16 s (196 k-points, light settings) to 39 s (196 k-points, spin-polarised, light settings) on 4 vCPUs (Intel Xeon), summing to 2.9 min.", "r²SCAN single point, 23 runs (spin-polarised): from 7 s to 67 s (both of those: 12 atoms, 196 k-points, light settings) on 16 vCPUs, summing to 11 min.", "r²SCAN relaxation (12 atoms, 256 k-points, spin-polarised, 6 steps): 15 s on 16 vCPUs (AMD EPYC).", "r²SCAN single point, 2 runs (12 atoms, 196 k-points, spin-polarised, light settings): 8.6 to 10 min each on 4 vCPUs (Intel Xeon).", "r²SCAN single point, 5 runs (spin-polarised, light settings): from 26 s (24 atoms, 98 k-points) to 4.1 min (12 atoms, 196 k-points) on 16 vCPUs (AMD EPYC), summing to 9.6 min.", "r²SCAN single point with band energies (24 atoms, 256 k-points, bands at 88 k-points, spin-polarised): 2.2 min on 16 vCPUs (Intel Xeon).", "Together these used 7.6 vCPU-hours."]}}